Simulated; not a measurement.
{"formula": "CuSbO3F", "space_group": "P-1", "property": "magnetic ground state among collinear orders", "method": {"name": "r²SCAN+U (U = 3 eV on Cu)", "program": "dft", "known_error": "It can choose the wrong order, or give one to a crystal that really has none, and on three antiferromagnets of divalent Cu in our tests, r²SCAN with a U made the strongest coupling 1.3 to 1.9 times the measured one. Its competing phases and elements may have used any of our builds. Put on one zero, their energies agreed within 0.13 meV per atom in nine of ten, but about one magnetic run in fifty ended in another state."}, "notes": ["The moments are spins alone, and a site's is that within a sphere whose radius is about 0.4 of its atom's shortest bond.", "A label such as O1 counts that element's sites, in the structure's order.", "The values with spin–orbit coupling rest on a further run, with no atom moved and the spins started along c. All the others leave it out.", "In our tests on ten oxides and oxychlorides of divalent Cu, the gap in r²SCAN with a U missed measured ones by 0.4 eV on average, and was from 1.0 too narrow to 0.4 too wide."], "caution": "Some of these results are doubtful; see the notes after them.", "structure": {"cell": {"a": 3.864, "b": 6.594, "c": 6.672, "alpha": 59.8, "beta": 83.83, "gamma": 80.41}, "sites": [["Cu", "2i", 0.2271, 0.3461, 0.2005], ["Sb", "2i", 0.2415, 0.1843, 0.7787], ["O", "2i", 0.1761, 0.4054, 0.8921], ["O", "2i", 0.2481, 0.9111, 0.1332], ["O", "2i", 0.2886, 0.368, 0.4598], ["F", "2i", 0.337, 0.8922, 0.7387]], "relaxed_in": "r²SCAN+U (U = 3 eV on Cu)", "starting_structure": "a calculated one from the Open Quantum Materials Database"}, "values": {"magnetic_order": "antiferromagnetic", "kind_of_order_is_decided_in_this_method": true, "net_moment_μB_per_formula_unit": 0.0, "site_moments_μB": {"Cu": [0.71, -0.71], "O1": [0.04, -0.04], "O3": [0.05, -0.05], "F": [0.03, -0.03]}, "with_spin_orbit": {"sizes_of_spin_moments_μB": {"Cu": 0.71}}, "without_it_on_the_same_k_points": {"sizes_of_spin_moments_μB": {"Cu": 0.71}}, "list_of_orders": [{"order": "the ground state's order (spins opposed in all of the Cu–Cu pairs at 2.93 Å, none at 3.24 Å, none at 4.66 Å and none at 5.35 Å)", "energy_meV_per_magnetic_atom": -6.4}, {"order": "spins opposed in all of the Cu–Cu pairs at 2.93 Å, all at 3.24 Å, none at 4.66 Å and none at 5.35 Å", "energy_meV_per_magnetic_atom": -6.3}, {"order": "spins opposed in all of the Cu–Cu pairs at 2.93 Å, all at 3.24 Å, all at 4.66 Å and none at 5.35 Å", "energy_meV_per_magnetic_atom": -6.0}, {"order": "spins opposed in all of the Cu–Cu pairs at 2.93 Å, none at 3.24 Å, all at 4.66 Å and none at 5.35 Å", "energy_meV_per_magnetic_atom": -5.9}, {"order": "parallel spins", "energy_meV_per_magnetic_atom": 0}]}, "ground_state": {"method": "r²SCAN+U", "program": "dft", "energy_above_hull_meV_per_atom": 125}, "notes_on_the_results": {"notes": ["By their coarse meshes of k-points, the list's energies can be several meV off.", "Spins are opposed in all of the Cu–Cu pairs at 2.95 Å and in none at 3.24 Å. The spins form alternating (1 −1 1) layers, 2.4 Å apart.", "This is the lowest state found from 17 collinear starts. The list's distances and energies, per Cu, are from rougher runs with fewer k-points, on the structure relaxed from parallel spins. With the two compared states relaxed and with the full k-points, this state lies 7.5 meV per Cu below parallel spins. The list leaves out further states, from −5.0 up.", "The electrons with a U may settle in several states, and this is the lowest that a search found in this cell."]}}